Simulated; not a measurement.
{"series": "The ions of HfF₃₋ₙClₙ, in the gas", "what_changes": "the number of F ligands that Cl replaces, n", "about": "These values are gathered from the members' own records, and the series may have further members that aren't given here. A pair of members is compared in the methods that have both. The methods disagree on it if two put it in opposite orders, each by more than any stated margin, and it's otherwise too close to tell if one is within that margin. Signs are counted likewise. A percentage is null where the mean size is within the margin. Agreement between methods doesn't show that they're right.", "quantities": [{"quantity": "the vertical ionisation energy, in eV", "methods_and_checks": ["Single points in PySCF, in a triple-zeta basis with diffuse functions (quadruple zeta for CCSD(T)), on ωB97X-D3(BJ) structures, with a shared spin–orbit shift and, unless the value is vertical, zero-point energy. A member may never have been made. The check that follows covers only the members that are marked as within it. On 24 measured vertical ionisation energies of transition metals' compounds (d⁰ and d¹⁰ halides and oxides, metallocenes and two carbonyls), ωB97M-V is off by a mean of 0.22 eV (2.3%), which passes the limit of 5% that was set beforehand, as do its trends."], "members": [{"member": "HfF3", "ωB97M-V": 8.34, "PBE0-D3(BJ)": 8.46, "r²SCAN-D4": 8.49, "B2GP-PLYP-D3(BJ)": 8.38, "CCSD(T)": 8.32}, {"member": "HfF2Cl", "ωB97M-V": 8.23, "PBE0-D3(BJ)": 8.32, "r²SCAN-D4": 8.36, "B2GP-PLYP-D3(BJ)": 8.25, "CCSD(T)": 8.22}, {"member": "HfFCl2", "ωB97M-V": 8.14, "PBE0-D3(BJ)": 8.19, "r²SCAN-D4": 8.23, "B2GP-PLYP-D3(BJ)": 8.13, "CCSD(T)": 8.12}, {"member": "HfCl3", "ωB97M-V": 8.03, "PBE0-D3(BJ)": 8.06, "r²SCAN-D4": 8.1, "B2GP-PLYP-D3(BJ)": 8.01, "CCSD(T)": 8.01}], "agreement": {"margin": 0.05, "all methods": {"on_each_member's_sign": {"agree": 4, "disagree": 0}, "on_each_pair's_order": {"agree": 6, "disagree": 0}}, "PBE0-D3(BJ) against ωB97M-V": {"on_each_member's_sign": {"agree": 4, "disagree": 0}, "on_each_pair's_order": {"agree": 6, "disagree": 0}, "mean_difference": 0.0725, "mean_absolute_difference_as_percent_of_the_mean_size": 0.9, "mean_absolute_difference_in_changes_between_members_as_percent_of_their_mean_size": 30.4}, "r²SCAN-D4 against ωB97M-V": {"on_each_member's_sign": {"agree": 4, "disagree": 0}, "on_each_pair's_order": {"agree": 6, "disagree": 0}, "mean_difference": 0.11, "mean_absolute_difference_as_percent_of_the_mean_size": 1.3, "mean_absolute_difference_in_changes_between_members_as_percent_of_their_mean_size": 27.5}, "B2GP-PLYP-D3(BJ) against ωB97M-V": {"on_each_member's_sign": {"agree": 4, "disagree": 0}, "on_each_pair's_order": {"agree": 6, "disagree": 0}, "mean_difference": 0.0075, "mean_absolute_difference_as_percent_of_the_mean_size": 0.3, "mean_absolute_difference_in_changes_between_members_as_percent_of_their_mean_size": 20.6}, "CCSD(T) against ωB97M-V": {"on_each_member's_sign": {"agree": 4, "disagree": 0}, "on_each_pair's_order": {"agree": 6, "disagree": 0}, "mean_difference": -0.0175, "mean_absolute_difference_as_percent_of_the_mean_size": 0.2, "mean_absolute_difference_in_changes_between_members_as_percent_of_their_mean_size": 2.9}}}, {"quantity": "the adiabatic ionisation energy, in eV", "methods_and_checks": ["Single points in PySCF, in a triple-zeta basis with diffuse functions (quadruple zeta for CCSD(T)), on ωB97X-D3(BJ) structures, with a shared spin–orbit shift and, unless the value is vertical, zero-point energy. A member may never have been made. Each ion has the lowest form that any start reached. Other isomers weren't searched for, and may lie lower. The check that follows covers only the members that are marked as within it. On 23 measured adiabatic ionisation energies of transition metals' compounds (small oxides, carbonyls, Cp compounds and three monofluorides), ωB97M-V is off by a mean of 0.22 eV (2.9%), which passes the limit of 5% that was set beforehand, as do its trends."], "members": [{"member": "HfF3", "ωB97M-V": 7.99, "PBE0-D3(BJ)": 8.05, "r²SCAN-D4": 8.05, "B2GP-PLYP-D3(BJ)": 8.05, "CCSD(T)": 8.03}, {"member": "HfF2Cl", "ωB97M-V": 7.93, "PBE0-D3(BJ)": 7.95, "r²SCAN-D4": 7.96, "B2GP-PLYP-D3(BJ)": 7.96, "CCSD(T)": 7.96}, {"member": "HfFCl2", "ωB97M-V": 7.86, "PBE0-D3(BJ)": 7.86, "r²SCAN-D4": 7.87, "B2GP-PLYP-D3(BJ)": 7.86, "CCSD(T)": 7.89}, {"member": "HfCl3", "ωB97M-V": 7.78, "PBE0-D3(BJ)": 7.75, "r²SCAN-D4": 7.78, "B2GP-PLYP-D3(BJ)": 7.75, "CCSD(T)": 7.8}], "agreement": {"margin": 0.05, "all methods": {"on_each_member's_sign": {"agree": 4, "disagree": 0}, "on_each_pair's_order": {"agree": 6, "disagree": 0}}, "PBE0-D3(BJ) against ωB97M-V": {"on_each_member's_sign": {"agree": 4, "disagree": 0}, "on_each_pair's_order": {"agree": 6, "disagree": 0}, "mean_difference": 0.0125, "mean_absolute_difference_as_percent_of_the_mean_size": 0.3, "mean_absolute_difference_in_changes_between_members_as_percent_of_their_mean_size": 41.4}, "r²SCAN-D4 against ωB97M-V": {"on_each_member's_sign": {"agree": 4, "disagree": 0}, "on_each_pair's_order": {"agree": 6, "disagree": 0}, "mean_difference": 0.025, "mean_absolute_difference_as_percent_of_the_mean_size": 0.3, "mean_absolute_difference_in_changes_between_members_as_percent_of_their_mean_size": 28.6}, "B2GP-PLYP-D3(BJ) against ωB97M-V": {"on_each_member's_sign": {"agree": 4, "disagree": 0}, "on_each_pair's_order": {"agree": 6, "disagree": 0}, "mean_difference": 0.015, "mean_absolute_difference_as_percent_of_the_mean_size": 0.4, "mean_absolute_difference_in_changes_between_members_as_percent_of_their_mean_size": 42.9}, "CCSD(T) against ωB97M-V": {"on_each_member's_sign": {"agree": 4, "disagree": 0}, "on_each_pair's_order": {"agree": 6, "disagree": 0}, "mean_difference": 0.03, "mean_absolute_difference_as_percent_of_the_mean_size": 0.4, "mean_absolute_difference_in_changes_between_members_as_percent_of_their_mean_size": 8.6}}}, {"quantity": "the adiabatic electron affinity, in eV", "methods_and_checks": ["Single points in PySCF, in a triple-zeta basis with diffuse functions (quadruple zeta for CCSD(T)), on ωB97X-D3(BJ) structures, with a shared spin–orbit shift and, unless the value is vertical, zero-point energy. A member may never have been made. Each ion has the lowest form that any start reached. Other isomers weren't searched for, and may lie lower. The check that follows covers only the members that are marked as within it. On 36 measured adiabatic electron affinities of transition metals' compounds (mostly oxides and carbonyls, with only two halides), ωB97M-V is off by a mean of 0.20 eV (9.8%), which passes the limit of 12% that was set beforehand, as do its trends."], "members": [{"member": "HfF3", "ωB97M-V": 1.24, "PBE0-D3(BJ)": 1.12, "r²SCAN-D4": 1.02, "B2GP-PLYP-D3(BJ)": 1.23, "CCSD(T)": 1.33}, {"member": "HfF2Cl", "ωB97M-V": 1.29, "PBE0-D3(BJ)": 1.17, "r²SCAN-D4": 1.06, "B2GP-PLYP-D3(BJ)": 1.28, "CCSD(T)": 1.38}, {"member": "HfFCl2", "ωB97M-V": 1.34, "PBE0-D3(BJ)": 1.2, "r²SCAN-D4": 1.09, "B2GP-PLYP-D3(BJ)": 1.32, "CCSD(T)": 1.43}, {"member": "HfCl3", "ωB97M-V": 1.34, "PBE0-D3(BJ)": 1.2, "r²SCAN-D4": 1.1, "B2GP-PLYP-D3(BJ)": 1.33, "CCSD(T)": 1.45}], "agreement": {"margin": 0.05, "all methods": {"on_each_member's_sign": {"agree": 4, "disagree": 0}, "on_each_pair's_order": {"agree": 2, "disagree": 0, "too_close_to_tell": 4}}, "PBE0-D3(BJ) against ωB97M-V": {"on_each_member's_sign": {"agree": 4, "disagree": 0}, "on_each_pair's_order": {"agree": 2, "disagree": 0, "too_close_to_tell": 4}, "mean_difference": -0.13, "mean_absolute_difference_as_percent_of_the_mean_size": 10.0, "mean_absolute_difference_in_changes_between_members_as_percent_of_their_mean_size": 22.9}, "r²SCAN-D4 against ωB97M-V": {"on_each_member's_sign": {"agree": 4, "disagree": 0}, "on_each_pair's_order": {"agree": 2, "disagree": 0, "too_close_to_tell": 4}, "mean_difference": -0.235, "mean_absolute_difference_as_percent_of_the_mean_size": 18.0, "mean_absolute_difference_in_changes_between_members_as_percent_of_their_mean_size": 28.6}, "B2GP-PLYP-D3(BJ) against ωB97M-V": {"on_each_member's_sign": {"agree": 4, "disagree": 0}, "on_each_pair's_order": {"agree": 2, "disagree": 0, "too_close_to_tell": 4}, "mean_difference": -0.0125, "mean_absolute_difference_as_percent_of_the_mean_size": 1.0, "mean_absolute_difference_in_changes_between_members_as_percent_of_their_mean_size": 8.6}, "CCSD(T) against ωB97M-V": {"on_each_member's_sign": {"agree": 4, "disagree": 0}, "on_each_pair's_order": {"agree": 2, "disagree": 0, "too_close_to_tell": 4}, "mean_difference": 0.095, "mean_absolute_difference_as_percent_of_the_mean_size": 7.3, "mean_absolute_difference_in_changes_between_members_as_percent_of_their_mean_size": 17.1}}}, {"quantity": "the peak of the total cross section for ionisation by electrons, in Å²", "methods_and_checks": ["The binary-encounter-Bethe (BEB) model, on PySCF's Hartree–Fock orbitals with its threshold moved to DFT's ionisation energy, or on G₀W₀'s levels from ωB97X-D3(BJ). Both have core potentials beyond Ne. On 1 measured peak cross section of a transition metal's compound, BEB on Hartree–Fock's levels is off by 0.30 Å² (2.0%), but that is too few to judge."], "members": [{"member": "HfF3", "BEB on Hartree–Fock's levels": 6.42, "BEB on G₀W₀'s levels": 7.66}, {"member": "HfF2Cl", "BEB on Hartree–Fock's levels": 8.48, "BEB on G₀W₀'s levels": 9.75}, {"member": "HfFCl2", "BEB on Hartree–Fock's levels": 10.7, "BEB on G₀W₀'s levels": 12.0}, {"member": "HfCl3", "BEB on Hartree–Fock's levels": 13.0, "BEB on G₀W₀'s levels": 14.5}], "agreement": {"BEB on G₀W₀'s levels against BEB on Hartree–Fock's levels": {"on_each_member's_sign": {"agree": 4, "disagree": 0}, "on_each_pair's_order": {"agree": 6, "disagree": 0}, "mean_difference": 1.33, "mean_absolute_difference_as_percent_of_the_mean_size": 13.8, "mean_absolute_difference_in_changes_between_members_as_percent_of_their_mean_size": 3.7}}}, {"quantity": "the mean static electronic polarisability, in Å³", "methods_and_checks": ["ωB97M-V without its VV10 term, in PySCF, with all electrons in x2c-TZVPPall and diffuse functions. The polarisability is the electronic part alone, from the dipole in small static fields. The check that follows covers only the members that are marked as within it. On 16 measured polarisabilities (of hydrides, halides, three metallocenes and OsO4), ωB97M-V is off by a mean of 0.31 Å³ (3.6%), which passes the limit of 6% that was set beforehand, as do its trends."], "members": [{"member": "HfF3", "ωB97M-V": 6.78}, {"member": "HfF2Cl", "ωB97M-V": 8.61}, {"member": "HfFCl2", "ωB97M-V": 10.5}, {"member": "HfCl3", "ωB97M-V": 12.6}]}]}